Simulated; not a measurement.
{"formula": "La2RuAl3", "space_group": "P6_3/mmc", "property": "plasma frequency and Fermi velocity", "method": {"name": "r²SCAN", "program": "The DFT code and BoltzTraP2 26.3.1", "known_error": "In our tests on 28 metals, its plasma frequencies missed the measured ones by 13% in the median and were mostly too high, most of all in the magnets Fe and FeSn, at 1.7 and 2.6 times the measured."}, "notes": ["BoltzTraP2 interpolated the bands from 180 irreducible k-points. The sums over the Fermi surface are at 300 K, without spin–orbit coupling. The plasma frequency is Drude's, unscreened. All electrons are taken to have one mean free path λ, which isn't calculated. Correlations that make electrons heavier are left out."], "structure": {"cell": {"a": 5.721, "c": 8.956}, "sites": [["La", "4f", "1/3", "2/3", 0.0485], ["Ru", "2a", 0, 0, 0], ["Al", "6h", 0.8441, 0.6882, 0.25]], "relaxed_in": "r²SCAN", "starting_structure": "a calculated one from the Alexandria database"}, "values": {"plasma_frequency_eV": 2.76, "rms_fermi_velocity_1e5_m_per_s": 4.59, "resistivity_times_mean_free_path_1e-16_ohm_m2": 32.7, "lowest_plasma_frequency_eV": 2.19, "highest_plasma_frequency_eV": 3.0, "resistivity_times_mean_free_path_along_best_axis_1e-16_ohm_m2": 29.8, "resistivity_times_mean_free_path_along_worst_axis_1e-16_ohm_m2": 40.4}, "ground_state": {"method": "r²SCAN", "program": "dft", "energy_above_hull_meV_per_atom": 0, "magnetic_order": "none"}, "notes_on_the_results": {"notes": ["The plasma frequency is 3.00 eV in the ab plane and 2.19 along c, with a root mean square of 2.76. On their own k-mesh, these sums have 0.29 states per eV and atom at the Fermi level.", "The resistivity times λ is 29.8 × 10⁻¹⁶ Ω m² in the ab plane and 40.4 along c, with a harmonic mean of 32.7."]}, "run_times": {"this_property": ["r²SCAN single point with band energies (12 atoms, 245 k-points, bands at 40 k-points): 15 s on 4 vCPUs (AMD EPYC).", "r²SCAN single point with band energies, 4 runs (12 atoms, 245 k-points): from 13 s (bands at 95 k-points) to 26 s (bands at 320 k-points) on 16 vCPUs, summing to 71 s.", "BoltzTraP2, band interpolation and Boltzmann transport, 3 runs (12 atoms): from 3 s (6 bands, 40 irreducible k-points) to 4 s (8 bands, 180 irreducible k-points) on 4 vCPUs (AMD EPYC), summing to 11 s.", "Together these used 21 vCPU-minutes."]}}